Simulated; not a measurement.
{"formula": "ZrTi2Ni2Pd2As4", "space_group": "Pm", "property": "Seebeck coefficient against doping and temperature", "of": {"carriers": "electrons"}, "method": {"name": "Boltzmann equation at a constant relaxation time, on r²SCAN's bands with spin–orbit coupling", "program": "The DFT code and BoltzTraP2 26.3.1", "known_error": "In our tests on six undoped semimetals at 300 K, it had the wrong sign in four, and missed the measured coefficients by 9 to 177 μV/K. In later tests with the DFT code on ScAs and WSi₂, whose bands overlap by over 1 eV, it had the right signs, and missed their small coefficients by up to 7 μV/K. Our only test on a doped crystal whose bands overlap by over 0.1 eV in r²SCAN was Cu₃SbSe₄, which is really a semiconductor, and there it missed measured coefficients by up to 340 μV/K."}, "notes": ["BoltzTraP2 interpolated the bands from 637 k-points that symmetry leaves distinct, and misses further points near the edges by about 3 meV.", "Each mass is that of one parabolic band with as many electrons and the same conductivity or Seebeck coefficient. Those are of the electrons alone, and count the undoped crystal's own among them.", "The values without an axis are for grains of all orientations side by side. In so low a symmetry the axes are the conductivity's principal ones, which are found anew at each doping and temperature.", "While one sign of carrier conducts, the coefficient depends on how the relaxation time changes with energy, and not on its length. The second set of values has scattering in proportion to the density of states, which in doped crystals missed measurements by more, nearly always falling short, and sometimes had the wrong sign. Among undoped semimetals it had the measured sign in CoSi, NbP, NbAs, TaAs and ScAs, but on r²SCAN's bands not in Fe₂VAl.", "Doping only moves the Fermi level in the static crystal's bands, which is crude at 10²¹ per cm³. Phonon drag and polarons are left out, and whether the crystal can be so doped or so heated isn't calculated."], "caution": "Some of these results are doubtful; see the notes after them.", "values": {"net_doping_per_cm3": [1e+18, 1e+19, 1e+20, 1e+21], "seebeck_coefficient_microvolt_per_K": {"300 K": [-14, -15, -22, -48], "600 K": [-8, -9, -15, -53], "900 K": [-1, -1, -5, -35]}, "seebeck_coefficient_with_scattering_by_density_of_states_microvolt_per_K": {"300 K": [35, 35, 35, 25], "600 K": [40, 40, 42, 45], "900 K": [40, 40, 42, 48]}, "seebeck_coefficient_by_axis_microvolt_per_K": {"best conducting": {"300 K": [6, 6, 1, -62], "600 K": [25, 25, 20, -70], "900 K": [37, 37, 34, 5]}, "second": {"300 K": [-25, -26, -39, -24], "600 K": [-19, -20, -28, -19], "900 K": [-13, -13, -18, -50]}, "third": {"300 K": [-46, -46, -49, -59], "600 K": [-75, -75, -78, -83], "900 K": [-80, -81, -82, -84]}}, "conductivity_over_relaxation_time_1e18_per_ohm_m_s": {"300 K": [18, 18, 18, 26], "600 K": [22, 22, 22, 27], "900 K": [26, 26, 26, 28]}, "conductivity_over_relaxation_time_by_axis_1e18_per_ohm_m_s": {"best conducting": {"300 K": [25, 25, 25, 34], "600 K": [31, 31, 30, 32], "900 K": [37, 37, 37, 35]}, "second": {"300 K": [18, 18, 19, 29], "600 K": [24, 24, 24, 30], "900 K": [29, 29, 29, 33]}, "third": {"300 K": [9.6, 9.6, 10, 17], "600 K": [11, 11, 12, 17], "900 K": [13, 13, 14, 18]}}, "undoped_seebeck_coefficient_microvolt_per_K": {"300 K": -14, "600 K": -8, "900 K": -1}, "undoped_seebeck_coefficient_with_scattering_by_density_of_states_microvolt_per_K": {"300 K": 35, "600 K": 40, "900 K": 40}, "undoped_seebeck_coefficient_by_axis_microvolt_per_K": {"best conducting": {"300 K": 6, "600 K": 25, "900 K": 37}, "second": {"300 K": -25, "600 K": -19, "900 K": -13}, "third": {"300 K": -46, "600 K": -75, "900 K": -80}}, "undoped_conductivity_over_relaxation_time_1e18_per_ohm_m_s": {"300 K": 18, "600 K": 22, "900 K": 26}, "undoped_conductivity_over_relaxation_time_by_axis_1e18_per_ohm_m_s": {"best conducting": {"300 K": 25, "600 K": 31, "900 K": 37}, "second": {"300 K": 18, "600 K": 24, "900 K": 29}, "third": {"300 K": 9.6, "600 K": 11, "900 K": 13}}, "undoped_carriers_of_each_sign_per_cm3": {"300 K": 2.5e+20, "600 K": 4.2e+20, "900 K": 6.7e+20}, "fermi_level_above_the_conduction_band_bottom_eV": {"300 K": [0.13, 0.13, 0.14, 0.21], "600 K": [0.11, 0.11, 0.11, 0.18], "900 K": [0.08, 0.08, 0.09, 0.15]}, "conductivity_mass_in_electron_masses": {"300 K": [0.87, 0.88, 0.94, 1.3], "600 K": [1.3, 1.3, 1.3, 1.7], "900 K": [1.8, 1.9, 1.9, 2.1]}, "seebeck_mass_in_electron_masses": {"300 K": [1.6, 1.6, 1.8, 2.7], "600 K": [2.1, 2.1, 2.2, 2.5], "900 K": [2.2, 2.2, 2.3, 2.3]}, "highest_power_factor_over_relaxation_time_1e10_W_per_m_K2_s": {"300 K": 6.0, "600 K": 7.5, "900 K": 3.4}, "doping_at_that_power_factor_per_cm3": {"300 K": 1e+21, "600 K": 1e+21, "900 K": 1e+21}, "seebeck_coefficient_at_that_power_factor_microvolt_per_K": {"300 K": -48, "600 K": -53, "900 K": -35}, "overlap_of_these_bands_eV": 0.28}, "structure": {"cell": {"a": 6.324, "b": 3.785, "c": 7.435, "beta": 91.25}, "sites": [["Zr", "1a", 0, 0, 0], ["Ti", "1b", 0.0734, 0.5, 0.3795], ["Ti", "1b", 0.5664, 0.5, 0.4919], ["Ni", "1a", 0.3916, 0, 0.2499], ["Ni", "1a", 0.9053, 0, 0.6272], ["Pd", "1b", 0.1763, 0.5, 0.7498], ["Pd", "1b", 0.6845, 0.5, 0.1147], ["As", "1a", 0.2956, 0, 0.5545], ["As", "1a", 0.7842, 0, 0.3284], ["As", "1b", 0.2924, 0.5, 0.0823], ["As", "1b", 0.764, 0.5, 0.7852]], "relaxed_in": "r²SCAN", "starting_structure": "a calculated one from the Open Quantum Materials Database"}, "ground_state": {"method": "r²SCAN", "program": "dft", "energy_above_hull_meV_per_atom": 16, "magnetic_order": "none"}, "notes_on_the_results": {"notes": ["The undoped crystal's own electrons and holes change the coefficient by 10 μV/K or more up to 10²¹ per cm³ at 300 K, up to 10²¹ at 600 K and up to 10²¹ at 900 K, and the second set's often at heavier doping and lower temperature too. Those values hang on the overlap, and on giving electrons and holes the same relaxation time. r²SCAN can close a real gap.", "The bands have an overlap of 0.28 eV, against an overlap of 0.30 eV without spin–orbit coupling. A narrow gap or an overlap can change much with the method, and these results with it.", "Within 0.3 eV of their bottom, the conduction bands have minima at the zone-boundary point k = (0, 0, 0.5) (one valley), at a point near k = (0, 0.17, 0.5) (2 valleys, 0.11 eV higher), at a point near k = (0.5, 0.34, −0.5) (2 valleys, in one spin–orbit branch, 0.23 eV higher) and at a point near k = (0.5, 0.34, −0.5) (2 valleys, in one spin–orbit branch, 0.25 eV higher). Here k is in the reciprocal axes of the conventional cell. Valleys with a barrier of under 15 meV between them count as one. Where the coupling parts the spins, a valley that is named for a point may lie beside it.", "If the real crystal has a gap, even HSE06 may leave it too narrow or closed, since the structure was relaxed without one, which can move the bonds that set it.", "The undoped values hang on the overlap, and the coefficient above all on the assumption that electrons and holes have the same relaxation time. At 300, 600 and 900 K the two sets disagree even in its sign, so the bands alone don't settle it.", "The highest power factor is sought among the dopings of 10¹⁷ to 10²¹ per cm³ that give the coefficient the carriers' own sign, and leave the Fermi level within 0.5 eV of the overlap. At 300, 600 and 900 K it is still rising at one of those limits. At 300, 600 and 900 K its coefficient is under 100 μV/K in size, so the carriers' own conduction of heat would leave a poor thermoelectric."]}, "run_times": {"this_property": ["r²SCAN+SOC single point with band energies, 6 runs (11 atoms, 288 k-points): from 47 s (bands at 143 k-points) to 3.7 min (bands at 126 k-points) on 16 vCPUs, summing to 13 min.", "BoltzTraP2, band interpolation and Boltzmann transport (11 atoms, 24 bands, 637 irreducible k-points): 29 s on 4 vCPUs (AMD EPYC).", "BoltzTraP2, band interpolation and search for valleys (11 atoms, 24 bands, 637 irreducible k-points): 19 s on 4 vCPUs (AMD EPYC).", "Together these used 3.6 vCPU-hours."]}}